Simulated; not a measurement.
{"formula": "AcTcPO", "space_group": "P4/nmm", "property": "relaxed structure and formation energy", "method": {"name": "r²SCAN", "program": "dft", "known_error": "On compounds other than oxides and halides in our tests, it missed measured formation enthalpies by 0.06 eV per atom and volumes by 1.6% on average."}, "notes": ["A learned potential took the relaxation's first steps, and DFT finished it. No distortion of lower symmetry was looked for, except any that an order of spins or orbitals brings, so the crystal may be unstable against one.", "The values with spin–orbit coupling rest on a further run, with no atom moved and the spins started along c. All the others leave it out.", "The hull is built from a list of measured and predicted phases of these elements, in the same method. Most of those were relaxed by a learned potential and then loosely by DFT, which in a few left the potential's cell as it was.", "In our tests the cohesive energies of 22 transition metals missed by 0.4 eV per atom on average, and a compound carries its elements' errors in proportion.", "The density takes Tc's mass number as 98.", "The states at the Fermi level are averaged over about 0.1 eV.", "The formation energy is relative to fcc Ac, hcp Tc, black P (measured enthalpies usually start from red P or else from white P, which lies higher) and O₂ molecules.", "Our list of phases has no other structure of this formula, so none was compared.", "Technetium and actinium have no stable isotopes, so this crystal is radioactive."], "caution": "Some of these results are doubtful; see the notes after them.", "values": {"formation_energy_eV_per_atom": -2.08, "energy_above_hull_meV_per_atom": 0, "cohesive_energy_eV_per_atom": 6.08, "band_gap_eV": 0.0, "states_at_fermi_level_per_eV_per_atom": 0.5, "unenhanced_sommerfeld_coefficient_mJ_per_K2_per_mol_of_atoms": 1.18, "density_g_per_cm3": 8.1, "volume_Å3_per_atom": 19.06, "magnetic_order": "ferromagnetic", "kind_of_order_is_decided_in_this_method": false, "net_moment_μB_per_formula_unit": 0.33, "formation_energy_with_spin_orbit_eV_per_atom": -2.077, "band_gap_with_spin_orbit_eV": 0.0, "states_at_fermi_level_with_spin_orbit_per_eV_per_atom": 0.5, "dimensions_of_bonding": 3, "is_polar": false, "nearest_neighbours_Å": {"Tc–P": 2.35, "Ac–O": 2.46}, "neighbours": {"Ac": "4 O at 2.46 Å [AcO₄, all to one side, with angles of 74 and 116°]", "Tc": "4 P at 2.35 Å and 4 Tc at 2.95 Å [TcP₄ tetrahedron, angles 102 to 125°]", "P": "4 Tc at 2.35 Å", "O": "4 Ac at 2.46 Å"}, "shortest_distances_of_other_pairs_Å": {"Ac–Tc": 3.73, "Ac–Ac": 3.93}, "lowest_mixture_of_other_formulas": [{"formula": "Ac2O3", "space_group": "P-3m1", "share_of_atoms": 0.417, "formation_energy_eV_per_atom": -3.6, "structure_is_from": "the Materials Project"}, {"formula": "Tc3P2", "space_group": "Pnma", "share_of_atoms": 0.417, "formation_energy_eV_per_atom": -0.56, "structure_is_from": "OQMD"}, {"formula": "AcP", "space_group": "Fm-3m", "share_of_atoms": 0.167, "formation_energy_eV_per_atom": -1.75, "structure_is_by_analogy": true}], "energy_above_that_mixture_meV_per_atom": -55}, "structure": {"origin_choice": 2, "cell": {"a": 4.165, "c": 8.791}, "sites": [["Ac", "2c", 0.25, 0.25, 0.3519], ["Tc", "2a", 0.75, 0.25, 0], ["P", "2c", 0.25, 0.25, 0.8764], ["O", "2b", 0.75, 0.25, 0.5]], "relaxed_in": "r²SCAN", "before_relaxation": {"source": "a calculated one from the Alexandria database", "space_group": "P4/nmm", "origin_choice": 2, "cell": {"a": 4.19, "c": 8.769}, "sites": [["Ac", "2c", 0.25, 0.25, 0.3519], ["Tc", "2a", 0.75, 0.25, 0], ["P", "2c", 0.25, 0.25, 0.8752], ["O", "2b", 0.75, 0.25, 0.5]]}}, "notes_on_the_results": {"notes": ["Through its 4 O, Ac shares edges with 4 Ac, and corners with 4 Ac (Ac–O–Ac 116°). Through its 4 P, Tc shares edges with 4 Tc, and corners with 4 Tc (Tc–P–Tc 125°).", "The strongest bonds, judged by their lengths, form a three-dimensional network only if contacts that aren't among the listed neighbours are counted too, of which the shortest is Ac–P at 3.56 Å.", "The relaxed crystal is itself among the listed phases, one from OQMD.", "The magnetic order is undecided, since the lowest states are too close to rank with confidence. DFT often gives a metal weak moments that the real one lacks, so this one's may not be real."]}, "run_times": {"relaxation_and_ground_state": ["The learned potential PET-MAD, first guess at the structure, which DFT may not use (8 atoms): 12 s on 4 vCPUs (AMD EPYC).", "r²SCAN single point, 14 runs: from 10 s (8 atoms, 196 k-points, light settings) to 3.2 min (16 atoms, 98 k-points, spin-polarised, light settings) on 4 vCPUs (Intel Xeon), summing to 13 min.", "r²SCAN single point, 4 runs (16 atoms, spin-polarised, light settings): from 54 s (128 k-points) to 97 s (108 k-points) on 16 vCPUs (Intel Xeon), summing to 4.9 min.", "r²SCAN relaxation, 3 runs (8 atoms): from 37 s (576 k-points, 7 steps) to 1.8 min (294 k-points, spin-polarised, 8 steps) on 16 vCPUs (Intel Xeon), summing to 3.6 min.", "r²SCAN single point with band energies (8 atoms, 576 k-points, bands at 148 k-points, spin-polarised): 39 s on 16 vCPUs (Intel Xeon).", "r²SCAN single point with density of states (8 atoms, 128 k-points, 1,024-point k-mesh for the density of states, spin-polarised): 29 s on 16 vCPUs (Intel Xeon).", "r²SCAN+SOC single point with density of states (8 atoms, 128 k-points, 1,024-point k-mesh for the density of states): 36 s on 16 vCPUs (AMD EPYC).", "Together these used 3.6 vCPU-hours."]}}